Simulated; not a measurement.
{"formula": "CuMnSeS", "space_group": "R3m", "property": "electric field gradients and quadrupole couplings", "method": {"name": "r²SCAN", "program": "dft", "known_error": "In our tests on 74 crystals, none a known magnet or with a U, 83 quadrupole couplings lay typically 10% from the measured ones, but small ones can be far off, and in four salts with nearly degenerate d orbitals Fe's Mössbauer splittings were mostly 1.6 to 3 times too large."}, "notes": ["The gradients are for atoms at rest. Vzz is the tensor's principal value of largest size. A coupling is the size of eQVzz/h, for the isotope's tabulated quadrupole moment Q (Stone, IAEA, INDC(NDS)-0833, 2021).", "The gradients are those of the magnetic state, whose order, uneven filling of the orbitals or slight distortion can give a site a gradient or an asymmetry that the structure's symmetry forbids. Where it makes a site's atoms differ, the largest is given. An NQR line leaves out the hyperfine field of that order, which would split it.", "The remaining notes are on the crystal's structure and ground state.", "Without a U, r²SCAN can turn an insulating sulfide or selenide with moments into a metal, as r²SCAN did GaV₄S₈ in our tests, though most such metals had no gap in HSE06 either.", "r²SCAN can give a metal moments that are too large, or that the real one lacks, and can choose the wrong order."], "caution": "Some of these results are doubtful; see the notes after them.", "values": {"sites": {"Cu": {"Vzz_1e21_V_per_m2": -2.56, "asymmetry": 0.21, "Vzz_axis": "along c (towards a neighbouring S)", "isotope": "63Cu", "quadrupole_coupling_size_MHz": 13.6, "highest_NQR_line_MHz": 6.86}, "Mn": {"Vzz_1e21_V_per_m2": 1.56, "asymmetry": 0.18, "isotope": "55Mn", "quadrupole_coupling_size_MHz": 12.4, "highest_NQR_line_MHz": 3.71}, "Se": {"Vzz_1e21_V_per_m2": -6.61, "asymmetry": 0.11}, "S": {"Vzz_1e21_V_per_m2": 2.35, "asymmetry": 0.34, "isotope": "33S", "quadrupole_coupling_size_MHz": 3.94, "highest_NQR_line_MHz": 2.01}}}, "structure": {"cell": {"a": 3.87, "c": 19.059}, "sites": [["Cu", "3a", 0, 0, 0], ["Mn", "3a", 0, 0, 0.4944], ["Se", "3a", 0, 0, 0.6248], ["S", "3a", 0, 0, 0.1199]], "relaxed_in": "r²SCAN", "starting_structure": "a calculated one from the Alexandria database"}, "ground_state": {"method": "r²SCAN", "program": "dft", "energy_above_hull_meV_per_atom": 38, "magnetic_order": "antiferromagnetic"}, "notes_on_the_results": {"notes": ["By Löwdin's projections, Cu's d orbitals hold 9.65 electrons, and dxy + dx²−y² − (dxz + dyz)/2 − dz² is −0.04, with z along the axis of Vzz. These counts move charge from anions to cations, so they compare only between sites with like neighbours, and to about 0.03 electron. A positive imbalance makes Vzz more positive, but uneven p orbitals, which aren't counted, often outweigh it.", "At Mn, Se and S, a coarser mesh of k-points may change the gradient by up to a quarter, or by 0.04 × 10²¹ V/m² where it is small.", "The remaining notes are on the crystal's structure and ground state.", "In its magnetic order, a distortion strains the crystal by up to 0.6% and shifts atoms by up to 0.01 Å, which is averaged out in the structure that is given."]}, "run_times": {"this_property": ["r²SCAN single point with electric field gradients, 2 runs (8 atoms, spin-polarised): 55 s (1,056 k-points) and 2.7 min (2,448 k-points) on 16 vCPUs (AMD EPYC).", "r²SCAN single point (8 atoms, 560 k-points, spin-polarised): 46 s on 16 vCPUs (AMD EPYC).", "Together these used 70 vCPU-minutes."]}}